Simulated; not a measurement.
{"formula": "Ac2FeInO6", "space_group": "C2/m", "property": "altermagnetism and spin splitting", "method": {"name": "r²SCAN+U (U = 2.5 eV on Fe)", "program": "dft", "known_error": "Its classing of a given order agreed with a second analysis for all 137 antiferromagnets in our tests, so it is as sure as the calculated order and structure."}, "notes": ["The values leave out spin–orbit coupling.", "The remaining notes are on the crystal's structure and ground state.", "In our tests on oxides, the gap in r²SCAN with a U missed measured ones by 0.5 eV on average, and was about as often too wide as too narrow.", "r²SCAN+U can choose the wrong magnetic order, or give one to a crystal that really has none."], "structure": {"cell": {"a": 9.998, "b": 5.756, "c": 5.834, "beta": 125.22}, "sites": [["Fe", "2a", 0, 0, 0], ["In", "2d", 0, 0.5, 0.5], ["Ac", "4i", 0.2511, 0, 0.7601], ["O", "4i", 0.2422, 0, 0.3251], ["O", "8j", 0.0469, 0.2439, 0.8055]], "relaxed_in": "r²SCAN+U (U = 2.5 eV on Fe)", "starting_structure": "a calculated one from the Alexandria database"}, "values": {"is_altermagnet": false, "largest_spin_moment_within_a_sphere_μB": 4.0}, "ground_state": {"method": "r²SCAN+U", "program": "dft", "energy_above_hull_meV_per_atom": 31, "magnetic_order": "antiferromagnetic"}, "notes_on_the_results": {"notes": ["In the calculated order, spins are opposed in 2/3 of the Fe–Fe pairs at 5.76 Å and in half at 5.80 Å. The real crystal's pattern can be another.", "It isn't an altermagnet, since a translation takes one spin's atoms to the other's, which makes the two spins' bands the same at every k-point. None of the orders that were searched is one."]}}